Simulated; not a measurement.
{"formula": "Y6CoRh5", "space_group": "Cmmm", "property": "relaxed structure and formation energy", "method": {"name": "r²SCAN", "program": "dft", "known_error": "On magnetic metals in our tests, it missed measured formation enthalpies by 0.08 eV per atom and volumes by 2% on average. Its competing phases and elements may have used any of our builds. Put on one zero, their energies agreed within 0.13 meV per atom in nine of ten, but about one magnetic run in fifty ended in another state."}, "notes": ["A learned potential took the relaxation's first steps, and DFT finished it. No distortion of lower symmetry was looked for, except any that an order of spins or orbitals brings, so the crystal may be unstable against one.", "The hull is built from a list of measured and predicted phases of these elements, in the same method. Most of those were relaxed by a learned potential and then loosely by DFT, which in a few left the potential's cell as it was.", "In our tests the cohesive energies of 22 transition metals missed by 0.4 eV per atom on average, and a compound carries its elements' errors in proportion.", "The states at the Fermi level are averaged over about 0.1 eV.", "A label such as Y1 counts that element's sites, in the structure's order.", "The formation energy is relative to hcp Y (ferromagnetic in r²SCAN, unlike the real metal; the moments lower that metal by about 40 meV per Y atom), ferromagnetic fcc Co (lower in r²SCAN than its usual form) and fcc Rh.", "Our list of phases has no other structure of this formula, so none was compared.", "r²SCAN puts the magnetic metals Cr, Fe and Co too low in energy beside many of their compounds, so one that has been made can seem unstable, most of all where that element is among its competing phases. In our tests, the formation energies of CoSb, Co₂P, Zr₂Co, HfCo₂, FeGe, FeSi and Cr₃Si lay about 0.1 to 0.2 eV per atom above measured ones, but those of Pt's alloys with Cr or Fe (CrPt₃, FePt, FePt₃ and Fe₃Pt) lay about as far below.", "r²SCAN can give a metal moments that are too large, or that the real one lacks, and can choose the wrong order."], "structure": {"cell": {"a": 4.829, "b": 14.476, "c": 6.831}, "sites": [["Y", "4k", 0, 0, 0.2492], ["Y", "8n", 0, 0.3337, 0.2493], ["Co", "2b", 0.5, 0, 0], ["Rh", "2c", 0.5, 0, 0.5], ["Rh", "4i", 0, 0.166, 0], ["Rh", "4j", 0, 0.1676, 0.5]], "relaxed_in": "r²SCAN", "before_relaxation": {"source": "a calculated one from the Alexandria database", "space_group": "Cmmm", "cell": {"a": 4.84, "b": 14.53, "c": 6.864}, "sites": [["Y", "4k", 0, 0, 0.2477], ["Y", "8n", 0, 0.3345, 0.2489], ["Co", "2b", 0.5, 0, 0], ["Rh", "2c", 0.5, 0, 0.5], ["Rh", "4i", 0, 0.1666, 0], ["Rh", "4j", 0, 0.1674, 0.5]]}}, "values": {"formation_energy_eV_per_atom": -0.745, "energy_above_hull_meV_per_atom": 17, "cohesive_energy_eV_per_atom": 5.47, "band_gap_eV": 0.0, "states_at_fermi_level_per_eV_per_atom": 0.33, "unenhanced_sommerfeld_coefficient_mJ_per_K2_per_mol_of_atoms": 0.77, "density_g_per_cm3": 7.7, "volume_Å3_per_atom": 19.9, "magnetic_order": "ferromagnetic", "kind_of_order_is_decided_in_this_method": true, "net_moment_μB_per_formula_unit": 0.55, "dimensions_of_bonding": 3, "is_polar": false, "nearest_neighbours_Å": {"Y–Co": 2.95, "Y–Rh": 2.95}, "neighbours": {"Y1": "6 Rh (2 at 2.95, 2 at 2.96 and 2 at 2.97 Å), 2 Co at 2.95 Å and 6 Y (5 at 3.41 and 1 at 3.43 Å)", "Y2": "1 Co at 2.95 Å, 7 Rh (4 at 2.95, 2 at 2.96 and 1 at 2.97 Å) and 6 Y (3 at 3.41 and 3 at 3.42 Å)", "Co": "8 Y at 2.95 Å and 6 Rh (4 at 3.41 and 2 at 3.42 Å)", "Rh1": "8 Y (4 at 2.95 and 4 at 2.96 Å), 2 Co at 3.42 Å and 4 Rh at 3.42 Å", "Rh2": "8 Y (6 at 2.95 and 2 at 2.97 Å), 2 Co at 3.41 Å and 4 Rh (2 at 3.42 and 2 at 3.43 Å)", "Rh3": "8 Y (2 at 2.95, 4 at 2.96 and 2 at 2.97 Å) and 6 Rh (2 at 3.39 and 4 at 3.42 Å)"}, "lowest_mixture_of_other_formulas": [{"formula": "YRh", "space_group": "Pm-3m", "share_of_atoms": 0.677, "formation_energy_eV_per_atom": -0.874, "structure_is_from": "the Materials Project"}, {"formula": "Y5Rh3", "space_group": "P4/ncc", "share_of_atoms": 0.208, "formation_energy_eV_per_atom": -0.737, "structure_is_by_analogy": true}, {"formula": "Y3Co8", "space_group": "Im-3m", "share_of_atoms": 0.115, "formation_energy_eV_per_atom": -0.14, "structure_is_by_analogy": true}], "energy_above_that_mixture_meV_per_atom": 17}, "notes_on_the_results": {"notes": ["The relaxed crystal is itself among the listed phases, one from Alexandria."]}, "run_times": {"relaxation_and_ground_state": ["The learned potential PET-OMat, first guess at the structure, which DFT may not use (12 atoms): 10 s on 4 vCPUs (AMD EPYC).", "r²SCAN single point, 2 runs (12 atoms): 18 s (192 k-points, light settings) and 20 s (48 k-points, spin-polarised) on 4 vCPUs (AMD EPYC).", "r²SCAN single point, 11 runs (spin-polarised): from 14 s (12 atoms, 192 k-points, light settings) to 88 s (24 atoms, 192 k-points) on 16 vCPUs (AMD EPYC), summing to 6.5 min.", "r²SCAN relaxation, 2 runs (spin-polarised): 26 s (12 atoms, 160 k-points, 5 steps) and 66 s (24 atoms, 80 k-points, 4 steps) on 16 vCPUs (AMD EPYC).", "r²SCAN single point with band energies (12 atoms, 384 k-points, bands at 190 k-points, spin-polarised): 46 s on 16 vCPUs (AMD EPYC).", "Together these used 2.4 vCPU-hours."]}}